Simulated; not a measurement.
{"formula": "TlBiTe2", "space_group": "R-3m", "property": "band gap under pressure", "method": {"name": "r²SCAN+rVV10, from cells of slightly less and more volume with the shape and atoms relaxed, at 0 K", "program": "dft", "known_error": "In our tests of r²SCAN on nine mostly stiff crystals without moments, the gap's dE/d ln V was on average 1.0 eV from the measured one and its dE/dP 7 meV per GPa, though a soft crystal's error per GPa can be many times that."}, "notes": ["The remaining notes are on the crystal's structure and ground state.", "Without spin–orbit coupling, the gap in r²SCAN+rVV10 of a compound of Pb, Bi or Po can be far wider than the real one, as it is in PbTe and Bi₂Te₃.", "With spin–orbit coupling a gap in r²SCAN+rVV10 is usually too narrow, so it needn't be nearer the real one than the gap without."], "caution": "Some of these results are doubtful; see the notes after them.", "structure": {"cell": {"a": 4.522, "c": 23.504}, "sites": [["Tl", "3a", 0, 0, 0], ["Bi", "3b", 0, 0, 0.5], ["Te", "6c", 0, 0, 0.242]], "relaxed_in": "r²SCAN+rVV10", "starting_structure": "a calculated one from the Materials Project"}, "values": {"gap_slope_with_pressure_meV_per_GPa": -86.3, "gap_slope_with_log_volume_eV": 2.96, "least_direct_gap_slope_with_log_volume_eV": 2.96, "hydrostatic_bulk_modulus_GPa": 34.3}, "ground_state": {"method": "r²SCAN+rVV10", "program": "dft", "energy_above_hull_meV_per_atom": 0, "band_gap_eV": 0.55, "band_gap_with_spin_orbit_eV": 0.0, "magnetic_order": "none"}, "notes_on_the_results": {"notes": ["With 2% less and more volume (steps of 0.02 in ln V), and the shape and atoms relaxed, the pressure changes by +0.72 and −0.65 GPa, which is a bulk modulus of 34.3 GPa. Each 1% of volume changes a by 0.26% and c by 0.49%.", "The r²SCAN+rVV10 gap changes by −60 meV when squeezed and by +58 meV when stretched, so dE/d ln V is 2.96 eV and dE/dP is −86.3 meV per GPa.", "The gap stays direct, so the least direct gap has nearly the same slope.", "Spin–orbit coupling closes the gap in r²SCAN+rVV10, so these values, which leave it out, may be far off."]}, "run_times": {"this_property": ["r²SCAN+rVV10 relaxation in a fixed cell, 5 runs (4 atoms, 256 k-points): from 8 s (1 step) to 14 s (2 steps) on 4 vCPUs (AMD EPYC), summing to 52 s.", "r²SCAN+rVV10 single point with band energies, 3 runs (4 atoms, 196 k-points, bands at 39 k-points): 7 to 10 s each on 4 vCPUs (AMD EPYC), summing to 26 s.", "Together these used 5.2 vCPU-minutes."]}}